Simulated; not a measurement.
{"formula": "Sr3ZnGa", "space_group": "Cmcm", "property": "Bader charges", "method": {"name": "r²SCAN+rVV10, with Bader's analysis of the density", "program": "our DFT code", "known_error": "In our tests on over 100 crystals, our DFT code's and VASP's mean charges of an element differed by 0.01 e in the median, and by about 0.3 e at most, in perchlorates, where our DFT code's match a calculation with all the electrons."}, "notes": ["Sites are numbered by element in the order of the structure's list, and are given only where an element's atoms differ by 0.05 e or more.", "A Bader charge is not an oxidation state: in a salt it's usually smaller, and in an alloy it also counts how the atoms share the space.", "Our own script averages the atoms' charges, and gives any maximum of the density on a bond between two like atoms of a non-metal or metalloid to those atoms.", "Electrons between the atoms, as in an electride, count as an atom's unless the density has a maximum there."], "structure": {"cell": {"a": 5.529, "b": 21.927, "c": 5.525}, "sites": [["Sr", "4c", 0, 0.0789, 0.25], ["Sr", "4c", 0, 0.2494, 0.25], ["Sr", "4c", 0, 0.4199, 0.25], ["Zn", "4c", 0, 0.6629, 0.25], ["Ga", "4c", 0, 0.839, 0.25]], "relaxed_in": "r²SCAN+rVV10", "starting_structure": "a calculated one from the Alexandria database"}, "values": {"mean_charges_e": {"Sr": 1.11, "Zn": -1.45, "Ga": -1.88}, "charges_of_unlike_sites_e": {"Sr1": 1.05, "Sr2": 1.25, "Sr3": 1.03}, "mean_basin_volumes_Å3": {"Sr": 26.2, "Zn": 42.4, "Ga": 46.3}}, "ground_state": {"method": "r²SCAN+rVV10", "program": "our DFT code", "energy_above_hull_meV_per_atom": 23, "magnetic_order": "none"}, "run_times": {"this_property": ["Our DFT code, r²SCAN+rVV10 single point with Bader charges (10 atoms, 270 k-points): 16 s on 16 vCPUs (AMD EPYC)."]}}